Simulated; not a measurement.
{"material": "amorphous Si₆₃Zn₃₇ oxide", "nominal_atomic_percent": {"O": 61.98, "Si": 23.95, "Zn": 14.07}, "how_its_cells_were_made": "The learned potential PET-MAD-S 1.6 cooled 6 melts of about 100 atoms (starting temperature 3700 to 4100 K) at 82 to 90 K/ps, with its pressure corrected to DFT's, to 45% of their starting temperature, and then to 300 K in a few ps. VASP, in r²SCAN+rVV10 without spin, then relaxed each glass's atoms and volume at 0 K. Springs kept the hot anions from pairing. So fast a quench leaves more disorder than a real glass has, and the composition may really crystallise or unmix.", "cell": "Number 1 of 6. One cell's values scatter about the glass's.", "atoms_in_the_cell": {"O": 62, "Si": 24, "Zn": 14}, "structure": {"method": "A learned potential's quench, last relaxed in r²SCAN+rVV10 by our DFT code.", "cubic_cell_side_angstrom": 11.095, "positions_angstrom": {"O": [[3.83, 9.16, 6.65], [6.82, 7.64, 4.02], [6.38, 1.71, 4.98], [10.6, 10.2, 7.74], [8.63, 0.96, 6.28], [8.53, 3.62, 6.58], [2.31, 0.66, 3.06], [0.83, 8.02, 6.63], [5.98, 10.92, 2.0], [3.63, 1.68, 5.03], [3.5, 8.26, 10.52], [2.45, 3.11, 8.13], [5.8, 5.26, 8.01], [10.69, 0.9, 2.82], [8.3, 0.71, 3.71], [4.71, 6.11, 0.32], [8.35, 1.84, 8.64], [6.34, 5.44, 5.42], [10.5, 7.56, 1.79], [6.07, 7.85, 10.01], [3.5, 10.31, 1.35], [5.71, 5.59, 2.77], [0.55, 2.81, 10.59], [0.33, 7.79, 4.17], [1.13, 9.51, 2.26], [4.48, 9.54, 3.74], [9.37, 7.96, 5.85], [10.68, 2.25, 7.34], [6.98, 1.65, 0.32], [4.82, 3.63, 1.3], [3.96, 6.04, 6.39], [2.53, 6.57, 8.67], [1.56, 8.99, 8.92], [10.79, 5.7, 5.76], [3.22, 0.48, 7.79], [8.62, 10.95, 1.35], [6.89, 10.22, 10.73], [3.84, 1.77, 10.03], [6.16, 7.71, 6.77], [0.34, 5.21, 0.89], [10.07, 0.68, 10.3], [9.75, 9.59, 3.26], [5.14, 10.0, 8.82], [1.28, 0.41, 0.58], [5.32, 0.22, 6.57], [1.09, 7.38, 10.88], [10.65, 5.03, 8.88], [5.29, 8.47, 1.38], [1.34, 0.99, 9.12], [1.09, 2.35, 4.55], [9.78, 3.25, 3.68], [5.03, 2.93, 6.84], [9.47, 3.43, 0.71], [10.29, 7.74, 8.58], [8.2, 5.35, 3.56], [8.24, 6.27, 8.52], [1.55, 0.01, 5.57], [0.74, 3.03, 2.05], [7.19, 10.08, 5.26], [9.59, 6.56, 10.73], [7.01, 5.02, 0.47], [7.79, 9.42, 8.51]], "Si": [[10.94, 6.69, 0.51], [9.36, 0.04, 2.77], [7.09, 0.12, 0.87], [5.55, 6.23, 6.68], [11.09, 2.43, 3.35], [2.84, 1.65, 8.84], [9.06, 2.23, 7.22], [9.74, 6.3, 9.11], [5.0, 1.64, 5.85], [4.84, 7.69, 0.06], [4.79, 9.79, 2.22], [0.0, 3.66, 0.78], [11.06, 8.62, 2.86], [0.49, 1.14, 10.49], [10.83, 7.27, 5.59], [4.31, 10.43, 7.49], [2.16, 1.1, 4.6], [0.25, 8.8, 7.98], [6.76, 6.04, 3.91], [7.55, 0.56, 5.12], [6.48, 9.37, 9.44], [2.04, 10.79, 1.82], [5.53, 5.02, 1.25], [2.19, 7.7, 9.75]], "Zn": [[8.3, 8.74, 4.43], [8.67, 2.17, 10.53], [9.07, 10.89, 8.79], [5.12, 2.24, 0.14], [6.7, 3.82, 6.82], [2.85, 7.55, 7.01], [5.48, 8.98, 5.22], [0.58, 3.65, 8.3], [3.73, 4.39, 7.5], [8.07, 7.88, 7.31], [6.82, 5.83, 9.74], [0.59, 0.58, 7.04], [9.49, 4.56, 5.01], [8.41, 4.47, 1.9]]}}, "density": {"method": "The volume that VASP's r²SCAN+rVV10 gave after the learned potential's quench.", "known_error": "It was 4% from the measured density (root mean square) in 45 oxide glasses and dense films.", "g_per_cm3": 3.14}, "thermal_conductivity": {"method": "Calculated by the harmonic theory of Allen and Feldman, in r²SCAN+rVV10 without spin, by our plane-wave PAW DFT code. That relaxed the cell's atoms again at its volume, to 0.003 eV/Å, and found its force constants by perturbation theory, at 500 eV and Γ. They were interpolated to 4×4×4 wavevectors, with the long-ranged forces of the Born charges. A mode's diffusivity sums its couplings to the others by the heat flux, and we gave that sum's delta function a Gaussian's standard deviation of 1.3 meV, which is four spacings of the lower half of the modes. The modes have Bose–Einstein statistics, and the structure is frozen at every temperature. Anharmonicity, the long free paths of sound waves, any electrons' heat and a film's interfaces are left out.", "known_error": "It usually reads low, and it failed its check on films. For about 55 bulk oxide glasses at room temperature, it gave a median 0.8 of the measured value, and 0.65 to 1.1 for eight in ten. About a quarter of those were measured as diffusivities, which we multiplied by our own heat capacities. For 19 oxide and nitride films the median was 0.8 too, but that range was 0.5 to 1.6, and it predicted the changes between one laboratory's films no better than assuming none. In–Zn and In–Ga–Zn oxides read 0.45 to 0.75, and no oxide of Hf or Zr could be checked. Other temperatures are nearly unchecked, and the cold values can be much lower still, as Si₃N₄'s was at 100 K.", "at_300_k_w_per_m_k": 0.738, "along_x_y_and_z_at_300_k_w_per_m_k": [0.734, 0.653, 0.828], "by_temperature_w_per_m_k": {"100 K": 0.423, "150 K": 0.551, "200 K": 0.635, "250 K": 0.694, "300 K": 0.738, "400 K": 0.798, "500 K": 0.836, "600 K": 0.861}}, "dielectric_response": {"method": "Perturbation theory in r²SCAN+rVV10 by our DFT code, on a shifted 2×2×2 mesh, with the ions' part from the harmonic modes at Γ. One soft mode can dominate that part in a cell.", "known_error": "These weren't themselves checked against measurements. In 356 oxide cells both constants were a median 2% above those of a method in VASP, whose static constant erred by about 25% against measured oxides. That one was 1.6 to 1.8 times too high for five of nine films with much La or Zr, and only 0.4 to 0.6 of the four highest measured constants, those of Nb₂O₅, SrTa₂O₆, LaLuO₃ and a bismuth borate.", "electronic_dielectric_constant": 2.55, "static_dielectric_constant": 8.43, "mean_born_charges_e": {"O": -1.7, "Si": 3.21, "Zn": 2.04}}, "run_times": ["r²SCAN+rVV10 relaxation, perturbation theory with a field and Allen–Feldman sums in our DFT code (100 atoms): 532 s on 16 vCPUs (AMD EPYC)."]}